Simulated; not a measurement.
{"formula": "MnFe3Rh4", "space_group": "P4/mmm", "property": "relaxed structure and formation energy", "method": {"name": "r²SCAN", "program": "dft", "known_error": "On magnetic metals in our tests, it missed measured formation enthalpies by 0.08 eV per atom and volumes by 2% on average. Its competing phases and elements may have used any of our builds. Put on one zero, their energies agreed within 0.13 meV per atom in nine of ten, but about one magnetic run in fifty ended in another state."}, "notes": ["A learned potential took the relaxation's first steps, and DFT finished it. No distortion of lower symmetry was looked for, except any that an order of spins or orbitals brings, so the crystal may be unstable against one.", "The hull is built from a list of measured and predicted phases of these elements, in the same method. Most of those were relaxed by a learned potential and then loosely by DFT, which in a few left the potential's cell as it was.", "In our tests the cohesive energies of 22 transition metals missed by 0.4 eV per atom on average, and a compound carries its elements' errors in proportion.", "The states at the Fermi level are averaged over about 0.1 eV.", "A label such as Fe1 counts that element's sites, in the structure's order.", "The formation energy is relative to antiferromagnetic δ-Mn (lower in r²SCAN than its usual form), ferromagnetic bcc Fe and fcc Rh.", "r²SCAN puts the magnetic metals Cr, Fe and Co too low in energy beside many of their compounds, so one that has been made can seem unstable, most of all where that element is among its competing phases. In our tests, the formation energies of CoSb, Co₂P, Zr₂Co, HfCo₂, FeGe, FeSi and Cr₃Si lay about 0.1 to 0.2 eV per atom above measured ones, but those of Pt's alloys with Cr or Fe (CrPt₃, FePt, FePt₃ and Fe₃Pt) lay about as far below.", "The calculation leaves out spin–orbit coupling, which is strong on Rh, and can change or remove the moments, and with them the order and any gap.", "r²SCAN can give a metal moments that are too large, or that the real one lacks, and can choose the wrong order."], "values": {"formation_energy_eV_per_atom": -0.311, "energy_above_hull_meV_per_atom": 0, "cohesive_energy_eV_per_atom": 5.18, "band_gap_eV": 0.0, "states_at_fermi_level_per_eV_per_atom": 0.33, "unenhanced_sommerfeld_coefficient_mJ_per_K2_per_mol_of_atoms": 0.78, "density_g_per_cm3": 9.66, "volume_Å3_per_atom": 13.62, "magnetic_order": "ferromagnetic", "kind_of_order_is_decided_in_this_method": true, "net_moment_μB_per_formula_unit": 18.31, "dimensions_of_bonding": 3, "is_polar": false, "nearest_neighbours_Å": {"Fe–Rh": 2.59, "Mn–Rh": 2.62}, "neighbours": {"Mn": "8 Rh at 2.62 Å and 6 Fe at 3.01 Å", "Fe1": "8 Rh at 2.59 Å, 4 Fe at 3.01 Å and 2 Mn at 3.01 Å", "Fe2": "8 Rh at 2.62 Å, 4 Mn at 3.01 Å and 2 Fe at 3.01 Å", "Fe3": "8 Rh at 2.59 Å and 6 Fe at 3.01 Å", "Rh": "6 Fe (4 at 2.59 and 2 at 2.62 Å), 2 Mn at 2.62 Å and 6 Rh (1 at 2.95, 4 at 3.01 and 1 at 3.06 Å)"}, "lowest_mixture_of_other_formulas": [{"formula": "MnFe5Rh6", "space_group": "Cmmm", "share_of_atoms": 0.5, "formation_energy_eV_per_atom": -0.284, "structure_is_by_analogy": true}, {"formula": "MnFe2Rh3", "space_group": "P4/mmm", "share_of_atoms": 0.5, "formation_energy_eV_per_atom": -0.331, "structure_is_by_analogy": true}], "energy_above_that_mixture_meV_per_atom": -3}, "structure": {"cell": {"a": 4.255, "c": 6.019}, "sites": [["Mn", "1a", 0, 0, 0], ["Fe", "1b", 0, 0, 0.5], ["Fe", "1c", 0.5, 0.5, 0], ["Fe", "1d", 0.5, 0.5, 0.5], ["Rh", "4i", 0, 0.5, 0.2546]], "relaxed_in": "r²SCAN", "before_relaxation": {"source": "a calculated one from the Alexandria database", "space_group": "P4/mmm", "cell": {"a": 4.28, "c": 6.04}, "sites": [["Mn", "1a", 0, 0, 0], ["Fe", "1b", 0, 0, 0.5], ["Fe", "1c", 0.5, 0.5, 0], ["Fe", "1d", 0.5, 0.5, 0.5], ["Rh", "4i", 0, 0.5, 0.2528]]}}, "notes_on_the_results": {"notes": ["Another structure of this formula, one built by analogy with a form of MnFe₃Al₄, in space group P4/mmm too, lies 3 meV per atom above the crystal, which counts as a tie, and has nearly the same volume."]}, "run_times": {"relaxation_and_ground_state": ["The learned potential PET-OMat, first guess at the structure, which DFT may not use (8 atoms): 10 s on 4 vCPUs (Intel Xeon).", "r²SCAN single point, 25 runs (spin-polarised): from 9 s (8 atoms, 256 k-points, light settings) to 45 s (16 atoms, 128 k-points, light settings) on 4 vCPUs (AMD EPYC), summing to 9.2 min.", "r²SCAN single point (16 atoms, 128 k-points, spin-polarised, light settings): 17 s on 16 vCPUs (AMD EPYC).", "r²SCAN relaxation, 4 runs (spin-polarised): from 9 s (8 atoms, 360 k-points, 5 steps) to 32 s (16 atoms, 180 k-points, 7 steps) on 16 vCPUs, summing to 67 s.", "r²SCAN single point with band energies (8 atoms, 768 k-points, bands at 207 k-points, spin-polarised): 13 s on 16 vCPUs (AMD EPYC).", "Together these used 63 vCPU-minutes."]}}